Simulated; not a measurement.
{"formula": "KGa3", "space_group": "I-4m2", "property": "orbital make-up of the electronic states", "method": {"name": "r²SCAN, with Löwdin's projections of the states", "program": "our DFT code", "known_error": "In our tests on 61 crystals, our DFT code and VASP agreed within 0.05 eV on a centre and 1 point on a share nine times in ten, but another choice of orbitals often changes a share by 10 to 60% of itself, and typically moves a centre by 0.1 eV, or by 0.3 for an early metal's d and 0.7 for a metal's p."}, "notes": ["Our DFT code projects the states on free atoms' orbitals, made orthogonal by Löwdin's method, and our own script averages over energy, so counts and shares are approximate.", "A shell's centre is the mean energy of the middle 80% of its filled states, over all its element's atoms, and its marks are the means around their 10% and 90% points. Its count includes its share of the bonds, so a formally empty shell has one too.", "Energies are from the valence-band top, and states are counted down to −17 eV. A shell may have gaps between its marks, so its centre is a mean and needn't be a level. Weight in a distant band can pull a mark far out, and the centre too.", "The shares of the highest filled and the lowest empty state are means over any states that are degenerate with them. Those within 0.3 eV can differ, since a flatter band nearby can outweigh that state.", "The rest of the states lies in shells that aren't named, such as most elements' outer s, or in no orbital, as between the atoms. Most metals' empty p shells aren't projected on, so their neighbours' counts and shares take in part of that weight."], "caution": "The crystal's structure or ground state is in some doubt; see the notes after the results.", "structure": {"cell": {"a": 6.232, "c": 14.716}, "sites": [["K", "2a", 0, 0, 0], ["K", "4f", 0, 0.5, 0.1264], ["Ga", "2b", 0, 0, 0.5], ["Ga", "8i", 0.2058, 0, 0.2219], ["Ga", "8i", 0.3061, 0, 0.3923]], "relaxed_in": "r²SCAN", "starting_structure": "a measured one from the Crystallography Open Database"}, "values": {"filled_shells": {"K 3p": {"electrons_per_atom": 6.0, "centre_eV": -15.62, "lower_mark_eV": -15.8, "upper_mark_eV": -15.5}, "Ga 4s": {"electrons_per_atom": 1.1, "centre_eV": -6.43, "lower_mark_eV": -10.0, "upper_mark_eV": -2.7}, "Ga 4p": {"electrons_per_atom": 2.2, "centre_eV": -3.19, "lower_mark_eV": -8.3, "upper_mark_eV": -0.8}}, "shares_within_0.3_eV_of_the_valence_band_top_percent": {"Ga 4p": 86, "Ga 4s": 10, "the rest": 4}, "shares_within_0.3_eV_of_the_conduction_band_bottom_percent": {"Ga 4p": 70, "Ga 4s": 17, "the rest": 13}, "shares_of_the_highest_filled_state_percent": {"Ga 4p": 94, "Ga 4s": 4, "the rest": 2}, "shares_of_the_lowest_empty_state_percent": {"Ga 4p": 82, "Ga 4s": 7, "the rest": 11}}, "ground_state": {"method": "r²SCAN", "program": "our DFT code", "energy_above_hull_meV_per_atom": 0, "magnetic_order": "none"}, "notes_on_the_results": {"notes": ["The highest energy at which K 3p holds most of the states is −15.57 eV, with no empty range between that and the next filled states.", "The remaining notes are on the crystal's structure and ground state.", "In r²SCAN, a gap as narrow as this crystal's is often half the real one, or less."]}, "run_times": {"this_property": ["Our DFT code, r²SCAN single point with density of states (12 atoms, 5×5×5 k-mesh, 10×10×10 k-mesh for the density of states): 30 s on 16 vCPUs (AMD EPYC)."]}}